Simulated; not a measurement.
{"formula": "LaCo2SiP", "space_group": "I4mm", "property": "optical response and colour of a metal", "method": {"name": "r²SCAN", "program": "dft", "known_error": "In our tests on 21 metals, its reflectance near 633 nm missed the measured one by 4 percentage points in the median, but by 19 to 28 in copper, TiN and AuAl₂, and in an earlier test by 38 in VN."}, "notes": ["The spectrum is that of independent particles, without local fields or spin–orbit coupling. The free electrons' damping isn't calculated, but taken as 0.1 eV. The transitions between bands are smeared by 0.1 eV, and their lifetimes, which would smooth peaks and dips, are left out.", "A reflectance is a flat surface's at normal incidence, and the colour is that of its mirror reflection in daylight. They and ε are means over polarisations. The film is free-standing and has that mean ε, and the sunlight is AM1.5G. The sphere is far smaller than the wavelength, and a value for a range is a mean over photon energy. The dip is the lowest clear local minimum from 390 to 750 nm, and its place is only rough.", "These are the figures of the magnetic order that is given, and can change much with that order. The plasma energy and colour can be far off if the moments are false. r²SCAN misplaces the f levels of La, so the transitions from or to them are unreliable.", "The lowest plasmon is taken as the first energy at which ε₁ rises through zero with an ε₂ under 2, or under 5 if that zero is sharp. The strongest peak of energy loss can lie far higher. Over 8 eV ε₁ often grazes zero, so the plasmon can be many eV wide, and another zero could have counted. Its energy hasn't been tested against measurement.", "The remaining notes are on the crystal's structure and ground state.", "r²SCAN puts the magnetic metals Cr, Fe and Co too low in energy beside many of their compounds, so one that has been made can seem unstable, most of all where that element is among its competing phases.", "r²SCAN can give a metal moments that are too large, or that the real one lacks, and can choose the wrong order."], "values": {"unscreened_plasma_energy_of_free_electrons_eV": 4.04, "least_unscreened_plasma_energy_over_polarisations_eV": 3.58, "polarisation_of_plasmon_and_onset": "along c", "lowest_plasmon_eV": 15.83, "interband_onset_eV": null, "reflectance_percent": {"450 nm": 40, "550 nm": 41, "633 nm": 45, "650 nm": 46}, "permittivity_at_633_nm": {"ε1": 3.3, "ε2": 14}, "dip_in_reflectance": {"wavelength_nm": 490, "reflectance_percent": 36}, "interband_ε2": {"0.5 eV": 37, "0.75 eV": 30, "1 eV": 16, "1.25 eV": 12, "1.5 eV": 13, "2 eV": 14, "3 eV": 11, "5 eV": 8.4}, "colour_CIELAB": {"L*": 70, "a*": 5, "b*": 2, "C*": 5}, "sunlight_absorbed_by_an_opaque_piece_percent": 52, "daylight_through_a_10_nm_film_percent": 35, "width_of_hyperbolic_range_eV": 0.0, "absorption_of_a_small_sphere_in_water_um2_per_um3": {"400 to 700 nm": 16, "700 to 1350 nm": 8.2}, "mean_interband_ε2_from_800_to_2500_nm": 21}, "structure": {"cell": {"a": 3.996, "c": 9.885}, "sites": [["La", "2a", 0, 0, 0], ["Co", "4b", 0, 0.5, 0.2448], ["Si", "2a", 0, 0, 0.3555], ["P", "2a", 0, 0, 0.6404]], "relaxed_in": "r²SCAN", "starting_structure": "a calculated one from the Open Quantum Materials Database"}, "ground_state": {"method": "r²SCAN", "program": "dft", "energy_above_hull_meV_per_atom": 83, "magnetic_order": "ferromagnetic"}, "notes_on_the_results": {"notes": ["The free electrons' plasma energy is 4.04 eV (3.6 across c and 4.8 along c). The plasmon is given for light polarised along c, where the crystal conducts best. That polarisation's ε₁ first rises through zero at 1.40 eV, but with an ε₂ of 12 that is too damped to count as a plasmon. The lowest zero that is sharp, or has little loss, is the plasmon at 15.83 eV.", "Up to 8 eV, the mean ε₂ of the transitions between bands has local peaks of 38 at 0.6 eV and 11 at 6.0 eV. For light polarised along c, the ε₂ of the transitions between bands is already over 1 at 0.3 eV, the lowest energy that is looked at, so no onset is given. A clear window, in which it stays under 1 just above the plasmon, is looked for only where the plasmon lies under 5 eV.", "At 633 nm, by axis, ε is 5.3 + 15i across c and −0.57 + 12i along c.", "Between 0.5 and 5 eV, a small sphere of it in water absorbs with its most prominent peak at 2.32 eV, where its cross-section for each volume is 17 μm² per μm³ and ε is 1.2 + 6.5i for the polarisation that absorbs most. By 5 eV that cross-section has risen further, to 35. The sphere's plasmon needs ε₁ near −3.5 and a small ε₂.", "From 5.92 eV to 6.72 eV, ε₁ is negative for one polarisation and positive for another, and that is the widest of several such stretches. But to count as hyperbolic it has to be larger in size than ε₂ in both, and no such range is 0.05 eV wide. Within that stretch it comes nearest at 6.20 eV, where ε is 1.3 + 10i across c and −0.88 + 9.4i along c."]}, "run_times": {"this_property": ["r²SCAN single point with independent-particle optics (5 atoms, 1,200 k-points, 300-point k-mesh for the optics, 76 bands, k·p interpolation between the k-points, spin-polarised): 81 s on 4 vCPUs (AMD EPYC)."]}}